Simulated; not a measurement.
{"formula": "Ca3Y3N5", "space_group": "P-1", "property": "band gap", "method": {"name": "HSE06, without phonons or spin–orbit coupling, but for the values that name the coupling", "program": "dft", "known_error": "In our tests on 27 semiconductors to which it gave under 1 eV, HSE06 missed the measured gap by 0.2 eV on average."}, "values": {"band_gap_eV": 0.75, "gap_type": "direct", "valence_top_at": "Γ", "conduction_bottom_at": "Γ", "least_direct_gap_eV": 0.75, "band_gap_with_spin_orbit_eV": 0.75}, "structure": {"cell": {"a": 6.107, "b": 7.033, "c": 9.35, "alpha": 79.06, "beta": 79.04, "gamma": 72.45}, "sites": [["Ca", "2i", 0.1988, 0.4125, 0.1056], ["Ca", "2i", 0.2309, 0.2428, 0.7426], ["Ca", "2i", 0.2626, 0.0806, 0.4099], ["Y", "2i", 0.2353, 0.7874, 0.7425], ["Y", "2i", 0.2364, 0.5879, 0.4445], ["Y", "2i", 0.2411, 0.9472, 0.0734], ["N", "2i", 0.019, 0.7559, 0.9897], ["N", "2i", 0.0218, 0.5829, 0.6634], ["N", "2i", 0.0232, 0.9109, 0.3161], ["N", "2i", 0.4875, 0.7326, 0.517], ["N", "2i", 0.4941, 0.9042, 0.8485]], "relaxed_in": "r²SCAN", "starting_structure": "a calculated one from the Alexandria database"}, "ground_state": {"method": "r²SCAN", "program": "dft", "energy_above_hull_meV_per_atom": 91, "band_gap_eV": 0.34, "magnetic_order": "none"}, "notes_on_the_results": {"notes": ["Spin–orbit coupling doesn't change the gap in r²SCAN on this structure, and so is taken not to change HSE06's."]}, "run_times": {"this_property": ["HSE06 single point with band energies (22 atoms, 60 k-points, bands at 7 k-points): 39 s on 32 vCPUs (AMD EPYC).", "r²SCAN+SOC single point with band energies (22 atoms, 48 k-points, with a search for the band edges over many further k-points): 34 s on 16 vCPUs (AMD EPYC).", "Together these used 30 vCPU-minutes.", "Of these, the runs added for a study of the band edges with spin–orbit coupling (methods run: r²SCAN+SOC) used 9.1 vCPU-minutes.", "A calculation may also rest on runs that weren't added for it."]}}